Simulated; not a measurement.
{"formula": "LiAg4Cl7", "space_group": "Cm", "property": "band gap", "method": {"name": "HSE06, without phonons or spin–orbit coupling", "program": "dft", "known_error": "In our tests HSE06 and r²SCAN disagreed on which magnets are half-metals, as on Co₂MnSi and Co₂FeSi, and we have no test of one spin's gap against measurement."}, "notes": ["HSE06 exaggerates a metal's splitting of the spins, and can make a half-metal of one that really has no such gap, or no moments.", "The calculation keeps the crystal's symmetry, so it could miss a gap that needs orbitals or charges to order, or atoms to pair.", "The remaining notes are on the crystal's structure and ground state.", "Without a U, r²SCAN can turn an insulating oxide or halide with moments into a metal.", "r²SCAN can give a metal moments that are too large, or that the real one lacks, and can choose the wrong order."], "caution": "Some of these results are doubtful; see the notes after them.", "structure": {"cell": {"a": 12.241, "b": 3.658, "c": 12.491, "beta": 104.93}, "sites": [["Li", "2a", 0, 0, 0], ["Ag", "2a", 0.1307, 0, 0.4423], ["Ag", "2a", 0.2306, 0, 0.8701], ["Ag", "2a", 0.4287, 0, 0.5984], ["Ag", "2a", 0.7982, 0, 0.1738], ["Cl", "2a", 0.0707, 0, 0.6666], ["Cl", "2a", 0.1862, 0, 0.2339], ["Cl", "2a", 0.4064, 0, 0.0945], ["Cl", "2a", 0.4866, 0, 0.3887], ["Cl", "2a", 0.6223, 0, 0.9558], ["Cl", "2a", 0.7799, 0, 0.5213], ["Cl", "2a", 0.8558, 0, 0.8246]], "relaxed_in": "r²SCAN", "starting_structure": "a calculated one from the Alexandria database"}, "values": {"band_gap_eV": 0.0, "gap_of_one_spin_eV": 3.86, "sizes_of_the_largest_moments_within_atomic_spheres_μB": {"Ag": 0.25, "Cl": 0.2}}, "ground_state": {"method": "r²SCAN", "program": "dft", "energy_above_hull_meV_per_atom": 47, "band_gap_eV": 0.0, "magnetic_order": "ferromagnetic", "kind_of_order_is_decided_in_this_method": false}, "notes_on_the_results": {"notes": ["It is a half-metal in HSE06: the majority spin has a gap of 3.86 eV, with the Fermi level about 0.1 eV above the gap's lower edge.", "In r²SCAN it isn't a half-metal.", "HSE06's run for the gap ends with other moments than the ground state's: the net moment per formula unit goes from 1.05 to 2.00 μB.", "The remaining notes are on the crystal's structure and ground state.", "The crystal's relaxation moved far from the starting structure.", "The magnetic order is undecided, since the lowest states are too close to rank with confidence."]}, "run_times": {"this_property": ["HSE06 single point with band energies (12 atoms, 80 k-points, bands at 12 k-points, spin-polarised): 2.1 min on 16 vCPUs (AMD EPYC).", "PBEsol+U single point (12 atoms, 15 k-points, spin-polarised): 17 s on 4 vCPUs (Intel Xeon).", "HSE06 single point (12 atoms, 80 k-points, spin-polarised): 1.8 min on 16 vCPUs (Intel Xeon).", "Together these used 63 vCPU-minutes."]}}